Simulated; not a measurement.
{"formula": "YScCmSbO7", "space_group": "Imma", "property": "altermagnetism and spin splitting", "method": {"name": "r²SCAN", "program": "dft", "known_error": "Its classing of a given order agreed with a second analysis for all 137 antiferromagnets in our tests, and r²SCAN overstated the largest splitting by 40% in the one metal that we set against photoemission (Yang et al., arXiv:2405.12575)."}, "notes": ["These values belong to the calculated collinear order, which may well not be the real one, and another order would have others.", "The remaining notes are on the crystal's structure and ground state.", "Nearly all the compounds of Cm from which the hull is built are copies of like elements' compounds, so a missing competing phase is likelier than usual.", "The gap in r²SCAN is typically 20 to 30% too narrow, by our tests.", "With spin–orbit coupling a gap in r²SCAN is usually too narrow, so it needn't be nearer the real one than the gap without.", "r²SCAN can choose the wrong magnetic order, or give one to a crystal that really has none."], "caution": "Some of these results are doubtful; see the notes after them.", "structure": {"cell": {"a": 7.355, "b": 7.441, "c": 10.399}, "sites": [["Y", "4c", 0.25, 0.25, 0.25], ["Sc", "4d", 0.25, 0.25, 0.75], ["Cm", "4a", 0, 0, 0], ["Sb", "4b", 0, 0, 0.5], ["O", "4e", 0, 0.25, 0.1359], ["O", "4e", 0, 0.25, 0.4305], ["O", "4e", 0, 0.25, 0.8453], ["O", "16j", 0.1974, 0.0293, 0.6263]], "relaxed_in": "r²SCAN", "starting_structure": "a guess, made by putting other elements into another crystal's structure, with its cell estimated from like compounds, by learned potentials and a fit to DFT's volumes"}, "values": {"is_altermagnet": true, "largest_spin_moment_within_a_sphere_μB": 6.4, "wave_type": "d", "mean_splitting_in_the_top_1_eV_of_filled_states_eV": 0.026, "mean_splitting_in_the_bottom_1_eV_of_empty_states_eV": 0.032, "largest_splitting_in_those_filled_states_eV": 0.14, "is_clearly_below_other_sorts_of_order": false, "best_other_order_less_best_altermagnet_meV_per_magnetic_atom": -0.1}, "ground_state": {"method": "r²SCAN", "program": "dft", "energy_above_hull_meV_per_atom": 0, "magnetic_order": "antiferromagnetic"}, "notes_on_the_results": {"notes": ["In the calculated order, spins are opposed in all of the Cm–Cm pairs at 3.72 Å. The real crystal's pattern can be another.", "It is an altermagnet, of d-wave type. No translation or inversion takes one spin's atoms to the other's, but a twofold rotation does. So the two spins' bands are split, with a sign that changes across two surfaces through Γ. Of the orders that were searched, the best that isn't an altermagnet lies within 0.5 meV per Cm of it, which is too close to rank. That compares the best order of each sort on the structure and k-points of the search's rougher runs, and so leaves out what each gains by relaxing. An order that alternates from cell to cell is no altermagnet. For each of the 4 distinct ways to double the cell, the one that is most like this order was also run, with no atom moved from this order's own relaxed structure. The lowest of those, which alternates across the (001) planes, lies within 0.5 meV per Cm of it, which is too close to rank. The energy that is given for the best other order counts the lowest of the doubled cells too.", "The splittings leave out spin–orbit coupling, and are between each band and the same band of the other spin at its k-point. A mean splitting is over a mesh of 251 k-points that is skewed to keep off the planes where symmetry allows no splitting. The largest splitting found in the top 1 eV of the filled states is 0.14 eV, between −0.87 and −0.73 eV from the valence top, at a point near k = (0.08, 0.25, 0.8). Bands are paired in order of energy, which understates a splitting where they cross. Here k is in the reciprocal axes of the conventional cell."]}, "run_times": {"this_property": ["r²SCAN single point with band energies (22 atoms, 5×5×5 k-mesh, bands at 125 k-points, spin-polarised): 66 s on 16 vCPUs (Intel Xeon).", "r²SCAN single point, 5 runs (spin-polarised): from 30 s to 63 s (both of those: 44 atoms, 32 k-points) on 16 vCPUs (Intel Xeon), summing to 4.0 min.", "Together these used 82 vCPU-minutes."]}}